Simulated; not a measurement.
{"material": "amorphous SiO₂/largely crystalline HfO₂ with an oxide layer of 75% Ga and 25% La", "family": "dipole layers between amorphous silica and largely crystalline hafnia", "design": {"dopant": "Ga", "codopant": "La", "share": 25}, "added_cations_1e14_per_cm2": {"Ga": 5.44, "La": 1.81}, "method": "Learned potentials made this structure. NEP89 quenched the two films, and PET-MAD relaxed them, and then, with every mass set to 25 u, melted the middle of the stack at 5000 K, held it at 3200 K for 4.5 ps, cooled it to 1400 K in 9 ps and then to 100 K, and relaxed it. r²SCAN at 500 eV (PAW, Γ point, dipole correction) then relaxed it for up to 12 steps, towards 0.12 eV/Å. Atoms tagged 0 stayed where the potentials put them, and those tagged 2 moved as one body. The undoped stacks' and crystalline oxides' values were calculated beforehand in the DFT code, with the same PAW files. A threshold shift is the vacuum step of a blank, which is the same stack with a layer of HfO₂, less this stack's.", "check_against_measurements": "This method missed its check: for six elements, differences between mean shifts were 0.32 V off, where 0.25 was allowed and predicting no change gives 0.44. That supports a large change's direction, and not its size. The other quantities are unchecked. No measured shift was compared for Ga.", "limits": "There is no silicon channel, gate metal or fixed charge, and the layer was put at the interface by hand. The potentials have no explicit long-range electrostatics. PET-MAD's energies favour large dipoles more than r²SCAN's do, so it probably exaggerates differences between layers. The slab's free faces can set its gap. The melt's height is fixed by an assumed volume for each oxide, which the added thickness mostly repeats.", "note": "This is one small glass. Its step scatters from glass to glass by 0.6 to 1.2 V, depending on the layer, so only the mean of many is a prediction. A state's shares are as the DFT code divides it among the atoms, and another division would give other shares.", "zero_of_the_shifts": "The blank only adds HfO₂ to HfO₂, which should shift nothing, yet its vacuum step lies 0.26 ± 0.05 V from that of the stack with no layer, for an unknown cause. So the zero of these shifts is unsure by about that much, and those from the blank were mostly more negative than the measured ones. This layer's mean shift is negative from the blank and positive from the stack with no layer, so the calculation doesn't show which way it moves a threshold.", "threshold_shift_of_all_cells_V": {"mean": -0.151, "standard_error": 0.07, "cells": 128, "mean_from_the_stack_with_no_layer": 0.114}, "r2SCAN": {"vacuum_step_hafnia_less_silica_eV": -0.543, "slab_gap_eV": 4.007, "highest_filled_state_shares": {"O": 0.95, "Si": 0.0, "Hf": 0.05, "Ga": 0.0, "La": 0.0}, "lowest_empty_state_shares": {"O": 0.57, "Si": 0.09, "Hf": 0.08, "Ga": 0.14, "La": 0.11}, "threshold_shift_V": -0.746, "largest_force_left_eV_per_angstrom": 0.114, "dopants": {"Ga": {"effective_coordination_number": 4.22, "oxygen_bond_angstrom": 1.865, "share_of_its_oxygens_on_Si": 0.29, "share_of_its_oxygens_on_Hf": 0.71}, "La": {"effective_coordination_number": 5.37, "oxygen_bond_angstrom": 2.446, "share_of_its_oxygens_on_Si": 0.46, "share_of_its_oxygens_on_Hf": 0.46}}, "Si_O_Si_bridges": 44, "oxygens_on_one_Si": 8, "O_O_bonds": 0}, "structure_from_the_learned_potentials": {"cell_angstrom": [10.5, 10.5, 29.0], "elements": "O O O Si O Si Si Si Si O O O Si O O Si O O Si O Si O O Si O Si O Si O Si O O O O O Si O O Si O Si O O O O O O Si O O O O O O O Si O Si Si Si Si O Si O O O O O Si O O O O Hf O Hf Hf O O O O O O O O O Hf Hf O O O Hf O Hf O O O O Hf O Hf O O O Hf O Hf Hf O O O O Hf Hf Hf O Hf Hf O Hf O O O Hf Hf Hf O O O Hf O Hf O O O O O O O O Hf O O O Ga O La O O Ga O O O O O O Ga Ga O La O Ga Ga O", "tags": "10100111100101111100001100001000111111010101001000010001111010110101010022122122122221112121112222212211211121221221111211112212122111212111122211111111111111111111", "positions_angstrom": [[2.898, 5.502, 10.146], [8.64, 5.703, 7.61], [2.357, 9.876, 9.194], [5.654, 4.928, 6.8], [6.681, 10.021, 8.909], [6.163, 1.04, 9.158], [0.448, 2.557, 10.857], [4.208, 4.979, 11.036], [1.682, 4.848, 9.278], [6.353, 4.644, 8.246], [8.553, 8.902, 7.491], [1.06, 2.263, 12.332], [1.719, 0.686, 8.59], [7.197, 1.229, 12.352], [7.918, 6.283, 12.356], [0.099, 8.917, 11.047], [4.994, 0.921, 10.223], [0.622, 10.194, 11.866], [2.967, 1.622, 6.021], [2.766, 3.223, 5.71], [8.082, 9.222, 8.989], [2.188, 3.916, 8.079], [7.174, 7.882, 9.714], [1.715, 0.761, 12.465], [8.873, 7.211, 5.462], [7.969, 4.474, 8.456], [9.904, 9.843, 5.45], [2.728, 4.519, 6.664], [9.88, 4.716, 12.28], [0.227, 0.651, 5.991], [0.451, 7.987, 6.832], [4.494, 1.259, 5.528], [7.425, 3.658, 11.977], [9.441, 9.363, 9.941], [8.422, 4.779, 9.984], [2.778, 8.357, 9.446], [1.133, 1.673, 9.702], [7.837, 8.357, 13.945], [8.563, 2.838, 6.068], [2.895, 0.876, 11.367], [8.208, 5.837, 6.039], [7.248, 2.048, 9.786], [2.876, 1.287, 7.616], [4.284, 3.353, 10.832], [8.455, 3.114, 7.682], [5.592, 3.574, 5.934], [3.686, 5.276, 12.535], [9.53, 8.482, 6.278], [0.432, 0.506, 7.607], [6.58, 5.996, 5.991], [1.726, 0.815, 5.329], [1.458, 8.024, 10.529], [4.114, 5.325, 6.925], [0.811, 6.047, 8.618], [7.326, 1.817, 5.653], [8.829, 7.317, 13.276], [5.692, 8.216, 11.97], [4.225, 1.771, 11.343], [5.745, 7.577, 10.516], [1.43, 6.865, 7.366], [7.851, 2.165, 11.282], [1.761, 5.754, 6.215], [8.446, 4.922, 11.624], [0.833, 4.068, 10.384], [8.563, 4.352, 5.383], [8.102, 2.412, 14.63], [5.712, 1.647, 7.767], [4.296, 8.152, 9.906], [5.797, 2.002, 6.196], [9.966, 7.861, 12.137], [2.737, 7.598, 7.996], [9.898, 2.016, 5.687], [8.217, 3.066, 21.857], [9.691, 10.064, 23.242], [3.512, 0.514, 16.352], [9.692, 3.065, 23.242], [1.853, 8.314, 22.139], [2.37, 6.368, 14.379], [0.486, 4.813, 23.61], [2.966, 6.564, 21.854], [5.729, 4.503, 14.344], [5.687, 6.566, 21.66], [8.545, 1.316, 23.67], [3.294, 4.815, 23.668], [8.215, 6.568, 21.858], [3.507, 5.1, 16.271], [0.358, 3.296, 19.516], [0.194, 9.791, 19.5], [0.486, 8.315, 23.613], [7.121, 8.15, 20.018], [5.686, 10.065, 21.661], [6.117, 9.812, 19.587], [7.333, 1.806, 17.155], [8.383, 6.591, 19.23], [0.44, 3.064, 21.654], [5.734, 1.314, 23.617], [2.968, 3.065, 21.854], [8.546, 8.317, 23.671], [4.44, 3.064, 23.244], [9.246, 2.782, 18.487], [7.104, 1.316, 22.146], [3.293, 1.316, 23.667], [1.794, 4.701, 20.04], [5.285, 3.73, 17.638], [7.105, 4.816, 22.144], [8.965, 4.534, 16.125], [5.081, 6.839, 19.555], [4.748, 8.733, 16.479], [0.437, 10.064, 21.655], [6.722, 5.486, 19.552], [0.438, 6.565, 21.655], [8.547, 4.817, 23.67], [1.065, 6.582, 19.385], [7.102, 8.316, 22.147], [1.856, 4.813, 22.139], [3.56, 2.085, 18.35], [3.328, 4.157, 18.093], [1.83, 1.191, 17.391], [8.333, 6.783, 17.265], [4.437, 10.064, 23.245], [3.388, 6.053, 18.875], [1.463, 3.374, 17.817], [0.317, 1.662, 16.173], [5.224, 1.694, 17.207], [1.854, 1.315, 22.138], [9.691, 6.565, 23.242], [4.523, 8.706, 19.721], [5.735, 4.814, 23.614], [1.06, 1.346, 19.686], [4.438, 6.563, 23.244], [5.69, 3.064, 21.66], [6.427, 2.668, 13.751], [5.629, 7.292, 17.633], [0.804, 6.367, 17.211], [3.293, 8.315, 23.666], [2.965, 8.185, 16.653], [0.486, 1.316, 23.61], [6.692, 1.258, 19.99], [9.926, 7.873, 19.352], [5.676, 10.205, 17.68], [9.101, 2.586, 16.29], [2.965, 10.065, 21.855], [8.214, 10.066, 21.858], [5.734, 8.315, 23.62], [6.03, 8.351, 13.695], [9.864, 5.251, 19.46], [1.233, 5.949, 12.495], [5.264, 1.93, 15.249], [5.462, 5.92, 10.609], [4.192, 5.605, 14.344], [2.297, 0.396, 13.886], [1.101, 9.955, 17.818], [5.122, 9.663, 14.63], [5.246, 7.121, 14.939], [9.41, 2.189, 10.947], [4.67, 1.775, 12.891], [2.329, 6.586, 16.203], [8.075, 1.445, 18.813], [9.851, 6.698, 14.4], [6.488, 5.352, 16.499], [1.732, 8.324, 20.078], [9.726, 6.181, 16.213], [4.006, 0.672, 14.488], [8.815, 10.328, 19.056]]}, "structure_after_r2SCAN": {"cell_angstrom": [10.5, 10.5, 29.0], "elements": "O O O Si O Si Si Si Si O O O Si O O Si O O Si O Si O O Si O Si O Si O Si O O O O O Si O O Si O Si O O O O O O Si O O O O O O O Si O Si Si Si Si O Si O O O O O Si O O O O Hf O Hf Hf O O O O O O O O O Hf Hf O O O Hf O Hf O O O O Hf O Hf O O O Hf O Hf Hf O O O O Hf Hf Hf O Hf Hf O Hf O O O Hf Hf Hf O O O Hf O Hf O O O O O O O O Hf O O O Ga O La O O Ga O O O O O O Ga Ga O La O Ga Ga O", "tags": "10100111100101111100001100001000111111010101001000010001111010110101010022122122122221112121112222212211211121221221111211112212122111212111122211111111111111111111", "positions_angstrom": [[2.943, 5.518, 10.126], [8.64, 5.703, 7.61], [2.362, 9.875, 9.183], [5.654, 4.928, 6.8], [6.681, 10.021, 8.909], [6.174, 1.044, 9.158], [0.486, 2.558, 10.873], [4.252, 4.992, 11.015], [1.708, 4.862, 9.286], [6.353, 4.644, 8.246], [8.553, 8.902, 7.491], [1.058, 2.226, 12.356], [1.719, 0.686, 8.59], [7.262, 1.216, 12.328], [7.954, 6.28, 12.361], [0.128, 8.909, 11.024], [5.017, 0.93, 10.227], [0.683, 10.17, 11.847], [2.967, 1.622, 6.021], [2.766, 3.223, 5.71], [8.082, 9.222, 8.989], [2.188, 3.916, 8.079], [7.194, 7.885, 9.697], [1.765, 0.743, 12.464], [8.873, 7.211, 5.462], [7.969, 4.474, 8.456], [9.904, 9.843, 5.45], [2.728, 4.519, 6.664], [9.924, 4.731, 12.264], [0.227, 0.651, 5.991], [0.451, 7.987, 6.832], [4.494, 1.259, 5.528], [7.465, 3.66, 11.95], [9.455, 9.36, 9.932], [8.445, 4.79, 9.971], [2.796, 8.359, 9.441], [1.146, 1.673, 9.702], [7.915, 8.381, 13.911], [8.563, 2.838, 6.068], [2.922, 0.929, 11.356], [8.208, 5.837, 6.039], [7.27, 2.048, 9.769], [2.876, 1.287, 7.616], [4.341, 3.372, 10.798], [8.455, 3.114, 7.682], [5.592, 3.574, 5.934], [3.754, 5.275, 12.523], [9.53, 8.482, 6.278], [0.432, 0.506, 7.607], [6.58, 5.996, 5.991], [1.726, 0.815, 5.329], [1.48, 8.012, 10.506], [4.114, 5.325, 6.925], [0.811, 6.047, 8.618], [7.326, 1.817, 5.653], [8.891, 7.318, 13.259], [5.727, 8.237, 11.952], [4.265, 1.802, 11.341], [5.769, 7.588, 10.504], [1.43, 6.865, 7.366], [7.89, 2.172, 11.258], [1.761, 5.754, 6.215], [8.487, 4.927, 11.617], [0.91, 4.062, 10.412], [8.563, 4.352, 5.383], [8.226, 2.426, 14.606], [5.712, 1.647, 7.767], [4.319, 8.166, 9.891], [5.797, 2.002, 6.196], [10.003, 7.846, 12.101], [2.737, 7.598, 7.996], [9.898, 2.016, 5.687], [8.392, 3.097, 21.849], [9.866, 10.096, 23.233], [3.65, 0.507, 16.342], [9.868, 3.096, 23.233], [2.029, 8.346, 22.13], [2.489, 6.358, 14.391], [0.662, 4.844, 23.601], [3.142, 6.596, 21.846], [5.84, 4.488, 14.324], [5.863, 6.598, 21.652], [8.721, 1.347, 23.662], [3.47, 4.846, 23.66], [8.39, 6.599, 21.849], [3.66, 5.096, 16.262], [0.545, 3.326, 19.503], [0.362, 9.82, 19.491], [0.661, 8.347, 23.604], [7.304, 8.167, 20.0], [5.862, 10.096, 21.652], [6.328, 9.848, 19.578], [7.501, 1.83, 17.138], [8.568, 6.605, 19.227], [0.616, 3.095, 21.645], [5.91, 1.346, 23.608], [3.144, 3.096, 21.845], [8.722, 8.348, 23.662], [4.616, 3.095, 23.236], [9.461, 2.787, 18.434], [7.279, 1.347, 22.137], [3.469, 1.347, 23.659], [1.974, 4.726, 20.032], [5.46, 3.735, 17.603], [7.281, 4.847, 22.135], [9.154, 4.534, 16.077], [5.274, 6.876, 19.541], [4.893, 8.753, 16.475], [0.613, 10.095, 21.646], [6.902, 5.51, 19.522], [0.614, 6.597, 21.647], [8.722, 4.849, 23.661], [1.232, 6.612, 19.385], [7.277, 8.348, 22.139], [2.031, 4.844, 22.13], [3.737, 2.085, 18.342], [3.519, 4.167, 18.093], [1.989, 1.209, 17.384], [8.506, 6.778, 17.259], [4.613, 10.096, 23.236], [3.598, 6.061, 18.872], [1.656, 3.4, 17.815], [0.512, 1.703, 16.131], [5.395, 1.692, 17.201], [2.03, 1.347, 22.129], [9.866, 6.597, 23.233], [4.725, 8.736, 19.707], [5.911, 4.846, 23.606], [1.234, 1.368, 19.674], [4.614, 6.595, 23.236], [5.865, 3.095, 21.651], [6.534, 2.645, 13.754], [5.804, 7.312, 17.6], [0.96, 6.376, 17.208], [3.468, 8.346, 23.658], [3.128, 8.178, 16.688], [0.661, 1.347, 23.601], [6.879, 1.3, 19.975], [10.103, 7.898, 19.319], [5.843, 10.214, 17.67], [9.275, 2.589, 16.246], [3.141, 10.096, 21.846], [8.39, 10.097, 21.849], [5.909, 8.346, 23.611], [6.107, 8.352, 13.673], [10.032, 5.259, 19.468], [1.296, 5.965, 12.54], [5.405, 1.891, 15.237], [5.499, 5.938, 10.587], [4.311, 5.588, 14.328], [2.396, 0.354, 13.86], [1.242, 9.983, 17.796], [5.216, 9.664, 14.611], [5.352, 7.114, 14.92], [9.442, 2.218, 10.908], [4.726, 1.799, 12.884], [2.494, 6.588, 16.214], [8.259, 1.481, 18.791], [9.937, 6.709, 14.369], [6.645, 5.362, 16.487], [1.904, 8.351, 20.06], [9.89, 6.189, 16.2], [4.101, 0.671, 14.474], [8.976, 10.353, 19.056]]}, "run_times": ["melt and quench of 2 cells with the learned potential PET-MAD, 64 runs (164 atoms): 2,254 to 5,695 s each on 4 vCPUs (AMD EPYC, Intel Xeon).", "r²SCAN relaxation, 128 runs (164 atoms): 129 to 1,368 s each on 16 vCPUs (AMD EPYC, Intel Xeon).", "HSE06 single point, 4 runs (164 atoms): 398 to 776 s each on 16 vCPUs (AMD EPYC)."]}